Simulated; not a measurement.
{"step": "SiHF3* → SiHF2* + F*", "face": "CoSi(100)", "about": "Part of a network of reactions for the thermal atomic layer deposition of CoSi on itself. The slab was cut from the crystal at rev-vdW-DF2's lattice (a = 4.419 Å), and is 7.5 Å thick, with its lowest 50% of atoms held and Co and Si outermost. In rev-vdW-DF2 it had the lowest surface energy, by only 1 to 3%, of 29 endings of 6 low-index faces that aren't polar, each in its smallest cell, at chemical potentials midway between those of the film's equilibria with its two neighbouring solids. In rev-vdW-DF2's tests of this slab with Cl, CO and an adatom, a finer k-mesh than the energies' moved an energy of adsorption by up to 0.008 eV (0.5%), a wider cell (where the site was the same) by 0.005 eV (0.3%), and more held layers by 0.01 eV (0.7%), where the percentages are of those energies' mean size. The clean slab has no moment in rev-vdW-DF2, but r²SCAN+rVV10 has a magnetic state that is 20 meV an atom lower, which isn't used.", "method": "Plane-wave PAW DFT in our DFT code. rev-vdW-DF2 made the structures and vibrations, from starts that learned potentials proposed, and r²SCAN+rVV10, optB88-vdW and RPBE are single points on those structures. optB88-vdW is close kin to rev-vdW-DF2, so their agreement shows little, and RPBE has no dispersion, so it binds large fragments too weakly. A star marks what is adsorbed. Each fragment is alone in its cell on a clean face, where a film that grows is crowded and rough. Energies are electronic, with no zero-point energy unless they say so. The slab is Co48Si48, with its lowest 48 atoms held, in a cell of 1.17 nm² by 25 Å, with a dipole correction. Its k-mesh is 2×2 shifted for structures and 3×3 for energies, which are extrapolated from a Gaussian smearing of 0.2 eV. Each energy had a search for lower electronic states. rev-vdW-DF2's also tested for a magnet, and the other methods have spin only where it found one. Wavenumbers are with the slab held still, so by the reduced mass the stretch of a bond to one of its atoms is too low, by up to about half where that atom is much the lighter. Reactants and products are each at their lowest found, and apart, from runs that aren't among those timed here. For a metal complex that any cycle doses, a whole silane, H2, O2, O3 and N2O, that is only among the forms in which it lands from the gas. Free molecules and solids were relaxed in rev-vdW-DF2 too, in cells and meshes of their own, and each method has one cutoff for them and the slab. Atoms count as bonded within 1.22 times the sum of their covalent radii plus 0.1 Å, and hollows of different stacking aren't told apart.", "search": "The learned potential PET-MAD began 18 scans and 40 guesses with the bonds half made, and refined the lowest, which it also tried at 24 other places. Another learned potential climbed from 32 copies of the lowest tops. DFT tried 1 of the lowest paths, and a lower one may exist. Moves between sites and conformers are taken to be faster than the step. One calculator jumped between all these structures, which is the likely cause of any warning on its trajectory's energy.", "known_errors": ["Against 15 barriers of small molecules on Ru, Rh, Ir and NiAl, derived from measurements (three are those of functionals that match molecular beams, one of them RPBE), the mean absolute error was 0.41 eV (46% of the mean size) in rev-vdW-DF2, 0.50 (55%) in r²SCAN+rVV10, 0.35 (39%) in optB88-vdW and 0.16 (18%) in RPBE. On average rev-vdW-DF2 put the 7 from the gas 0.56 eV (77%) too low, the 5 splittings on the surface 0.29 eV (31%) too low and the 3 recombinations 0.28 eV (22%) too high. In rev-vdW-DF2, 29 differences between them of over 0.2 eV (0.87 on average) were 58% off, and 86% had the right sign. So rev-vdW-DF2 missed our pass mark (0.2 eV and 25%, with differences under 50% off and 85% right in sign). RPBE met it. Trends between faces are barely tested. No measured case had a halogen, a precursor or a large ligand, or was on Mo or a silicide.", "A random 162 steps were searched again on PET-MAD alone, about three times as hard and from another seed. In rev-vdW-DF2 its top was over 0.1 eV lower (about 14% of a typical barrier) in 24, and that much higher in 11. Only 10 of the lower ones were converged saddles that lead to the products, and those were at most 0.5 eV lower.", "As a test of the program alone, VASP made r²SCAN+rVV10 single points on the same structures for 1099 steps of smaller fragments without spin. Its barriers differed from our DFT code's by a mean 0.004 eV (0.6% of their mean size), and by at most 0.03."], "outcome": "The top is a saddle that was converged on DFT's forces, with a negative curvature along its mode. DFT relaxations from its two sides gave the structures before and after it. Those could stop at 0.05 eV/Å, so either may be a shelf and no true minimum.", "top_above_the_reactants_eV": {"rev-vdW-DF2": 0.6, "r²SCAN+rVV10": 0.56, "optB88-vdW": 0.66, "RPBE": 0.76, "range": "0.20 eV, 31% of their mean size (0.10 eV without RPBE)"}, "top_above_the_free_molecule_eV": {"rev-vdW-DF2": -0.58, "r²SCAN+rVV10": -0.87, "optB88-vdW": -0.48, "RPBE": 0.16, "range": "1.03 eV, 197% of their mean size (0.39 eV without RPBE)", "signs": "differ, but only by RPBE's"}, "reaction_energy_eV": {"rev-vdW-DF2": 0.3, "r²SCAN+rVV10": 0.21, "optB88-vdW": 0.37, "RPBE": 0.4, "range": "0.19 eV, 59% of their mean size (0.16 eV without RPBE)", "signs": "agree"}, "rates": {"about": "By transition-state theory, at kT/h over the highest in free energy of the top and the two sides, with no tunnelling, diffusion or count of equivalent paths. Where two fragments meet, a constant is per site, and is to be multiplied by both coverages. The adsorbate's atoms vibrate harmonically on a rigid slab, with imaginary modes and those under 50 cm⁻¹ raised to that, which understates the entropy of what is loosely bound.", "°C": [200, 300, 400], "forward": {"rev-vdW-DF2_zero_point_change_to_the_top_eV": -0.03, "rev-vdW-DF2_prefactor_over_the_top_at_300_°C_per_s": "1.3e+12", "log10_rate_constant_per_s": {"rev-vdW-DF2": [6.1, 7.1, 7.9], "r²SCAN+rVV10": [6.5, 7.5, 8.2], "optB88-vdW": [5.4, 6.6, 7.4], "RPBE": [4.3, 5.7, 6.7], "range": [2.2, 1.8, 1.5], "range_without_RPBE": [1.1, 0.9, 0.8]}}, "backward": {"rev-vdW-DF2_zero_point_change_to_the_top_eV": -0.01, "rev-vdW-DF2_prefactor_over_the_top_at_300_°C_per_s": "3.1e+12", "log10_rate_constant_per_s": {"rev-vdW-DF2": [9.4, 9.9, 10.3], "r²SCAN+rVV10": [8.9, 9.6, 10.0], "optB88-vdW": [9.5, 10.1, 10.4], "RPBE": [8.8, 9.4, 9.9], "range": [0.7, 0.7, 0.5], "range_without_RPBE": [0.6, 0.5, 0.4]}}, "from_the_gas": {"about": "Of an ideal gas that is trapped at every collision, and then either leaves or takes this step, on 15 sites a nm².", "collisions_per_site_and_s_at_10_Pa": [8700.0, 7900.0, 7300.0], "log10_chance_per_collision": {"rev-vdW-DF2": [0.0, 0.0, -0.2], "r²SCAN+rVV10": [0.0, 0.0, 0.0], "optB88-vdW": [0.0, -0.2, -0.5], "RPBE": [-5.9, -5.5, -5.2], "range": [5.9, 5.5, 5.2], "range_without_RPBE": [0.0, 0.2, 0.5]}}}, "in_rev-vdW-DF2": {"apart": {"SiHF3*": "Si to 1 Co; H to 1 Co", "F*": "F to 1 Si", "SiHF2*": "Si to 2 Co and 2 Si; H to 1 Co"}, "along_the_path": {"before": {"eV_against_the_top_on_the_structures_mesh": -0.55, "parting_Si2–F5_Å": 1.62, "bonded": "Si to 1 Co; H to 1 Co"}, "top": {"eV_against_the_top_on_the_structures_mesh": 0.0, "parting_Si2–F5_Å": 2.37, "bonded": "Si to 2 Co and 1 Si; H to 1 Co; F to 1 Si"}, "after": {"eV_against_the_top_on_the_structures_mesh": -0.1, "parting_Si2–F5_Å": 2.9, "bonded": "Si to 2 Co and 2 Si; H to 1 Co; F to 1 Si"}}, "at_the_top": {"bonds_to_the_slab_Å": {"Si2–Co(s)": [2.16, 2.72], "Si2–Si(s)": [2.82], "H3–Co(s)": [1.55], "F5–Si(s)": [1.69]}, "own_bonds_Å": {"F1–Si2": 1.6, "Si2–H3": 1.79, "Si2–F4": 1.6}, "bader_charge_e": -0.72, "bader_charges_e": {"F1": -0.85, "Si2": 2.17, "H3": -0.32, "F4": -0.85, "F5": -0.87}, "work_function_eV": {"clean": 4.79, "with_it": 5.22}, "d_band_centre_of_the_bonded_atoms_when_clean_eV": -1.2, "largest_move_of_a_slab_atom_Å": 0.15, "wavenumbers_cm-1": "34i 73 101 106 177 196 215 268 358 504 523 814 834 874 1767", "structure_Å": "F1 0.00 0.00 2.67; Si2 -0.46 1.14 1.65; H3 -2.24 0.89 1.57; F4 -0.54 2.46 2.56; F5 1.81 1.83 1.74; Co(s) 0.54 0.44 -0.78; Si(s) -0.47 2.65 -0.73; Co(s) -1.90 0.94 0.05; Si(s) 2.22 1.98 0.10"}}, "run_times": ["a search for a fragment's poses with the learned potential PET-MAD (101 atoms): 878 s on 16 vCPUs (AMD EPYC).", "a search for a step's saddles with the learned potential PET-MAD (101 atoms): 2,214 s on 16 vCPUs (Intel Xeon).", "rev-vdW-DF2 search for a saddle and its ends in our DFT code, with the learned potential PET-MAD choosing the steps (101 atoms): 369 s on 16 vCPUs (AMD EPYC).", "rev-vdW-DF2 relaxation of a slab in our DFT code (96 atoms): 26 s on 16 vCPUs (AMD EPYC).", "rev-vdW-DF2 single point on a slab in our DFT code, with a search for lower electronic states, 3 runs (96 to 101 atoms): 18 to 605 s each on 16 vCPUs (AMD EPYC).", "r²SCAN+rVV10 single point on a slab in our DFT code, with a search for lower electronic states, 2 runs (96 to 101 atoms): 137 to 173 s each on 16 vCPUs (AMD EPYC).", "optB88-vdW single point on a slab in our DFT code, with a search for lower electronic states, 2 runs (96 to 101 atoms): 42 to 47 s each on 16 vCPUs (AMD EPYC).", "RPBE single point on a slab in our DFT code, with a search for lower electronic states, 2 runs (96 to 101 atoms): 36 to 42 s each on 16 vCPUs (AMD EPYC).", "searches for saddles and their ends with a learned potential, and not DFT (101 atoms): 24 s on one shared H100.", "rev-vdW-DF2 force constants of an adsorbate by finite differences in our DFT code (101 atoms): 411 s on 16 vCPUs (AMD EPYC)."]}